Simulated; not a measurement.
{"formula": "K2MnSnBr6", "space_group": "R-3", "property": "altermagnetism and spin splitting", "method": {"name": "r²SCAN+U+rVV10 (U = 1.7 eV on Mn)", "program": "dft", "known_error": "Its classing of a given order agreed with a second analysis for all 137 antiferromagnets in our tests, so it is as sure as the calculated order and structure."}, "notes": ["These values belong to the calculated collinear order, which may well not be the real one, and another order would have others.", "The values leave out spin–orbit coupling.", "The remaining notes are on the crystal's structure and ground state.", "In our tests on five chlorides and bromides, the gap in r²SCAN with a U was up to 1.5 eV too narrow.", "r²SCAN+U+rVV10 can choose the wrong magnetic order, or give one to a crystal that really has none."], "values": {"is_altermagnet": false, "largest_spin_moment_within_a_sphere_μB": 4.54}, "structure": {"cell": {"a": 7.815, "c": 18.385}, "sites": [["K", "6c", 0, 0, 0.2307], ["Mn", "3a", 0, 0, 0], ["Sn", "3b", 0, 0, 0.5], ["Br", "18f", 0.0218, 0.4224, 0.7488]], "relaxed_in": "r²SCAN+U+rVV10 (U = 1.7 eV on Mn)", "starting_structure": "a calculated one from the Alexandria database"}, "ground_state": {"method": "r²SCAN+U+rVV10", "program": "dft", "energy_above_hull_meV_per_atom": 45, "magnetic_order": "antiferromagnetic"}, "notes_on_the_results": {"notes": ["In the calculated order, spins are opposed in 1/3 of the Mn–Mn pairs at 7.61 Å and in 2/3 at 7.82 Å. The real crystal's pattern can be another.", "It isn't an altermagnet, since a translation takes one spin's atoms to the other's, which makes the two spins' bands the same at every k-point. None of the orders that were searched is one."]}}